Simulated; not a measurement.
{"formula": "AgMgPO4", "space_group": "I-4", "property": "piezoelectric response", "method": {"name": "r²SCAN, from the Berry phases and stresses of strained cells, the Born charges and the vibrations at Γ, at 0 K", "program": "dft", "known_error": "In our tests of r²SCAN on three crystals like wurtzite, d₃₃ was 2 to 20% from the measured one, and a soft crystal's coefficients, or those whose electrons' and atoms' parts largely cancel, can be much further off."}, "notes": ["The coefficients are the independent ones of one domain, in Voigt's notation, with x along a and y in the plane of a and b. e is for a held strain, and d for a free crystal. Both change sign in the inverted crystal.", "The remaining notes are on the crystal's structure and ground state.", "r²SCAN puts Cu's and Ag's filled d levels too high, so such a compound's gap is typically 0.8 to 1.5 eV too narrow, and can close."], "caution": "The crystal's structure or ground state is in some doubt; see the notes after the results.", "values": {"largest_longitudinal_e_C_per_m2": 0.24, "largest_longitudinal_d_pC_per_N": 5.9, "largest_shear_d_pC_per_N": 14.4, "size_of_hydrostatic_d_pC_per_N": 0.0, "largest_longitudinal_g_mV_m_per_N": 111, "largest_thickness_coupling_k2_percent": 1.1, "largest_shear_thickness_coupling_k2_percent": 4.7, "largest_clamped_film_e31f_C_per_m2": 0.33, "largest_harvesting_figure_GPa": 2.1, "e_C_per_m2": {"e14": -0.17, "e15": 0.01, "e31": 0.13, "e36": -0.27}, "d_pC_per_N": {"d14": -8.4, "d15": 0.5, "d31": 3.0, "d36": -13.1}, "elastic_constants_GPa": {"C11": 103, "C12": 54.9, "C13": 66.5, "C33": 89.6, "C44": 20.5, "C66": 20.8, "C16": 0.8}}, "structure": {"cell": {"a": 5.133, "c": 7.637}, "sites": [["Ag", "2a", 0, 0, 0], ["Mg", "2b", 0, 0, 0.5], ["P", "2c", 0, 0.5, 0.25], ["O", "8g", 0.133, 0.2917, 0.3646]], "relaxed_in": "r²SCAN", "starting_structure": "a calculated one from the Alexandria database"}, "ground_state": {"method": "r²SCAN", "program": "dft", "energy_above_hull_meV_per_atom": 38, "magnetic_order": "none"}, "notes_on_the_results": {"notes": ["The longitudinal e is largest in size along (x, y, z) = (0.50, 0.64, 0.58), at −0.24 C/m². Of that, +0.32 comes from the electrons with the atoms held, and −0.56 from the atoms' shifts.", "A plate's most nearly longitudinal thickness vibration has a coupling k² of up to 1.1%, with the plate's normal along (x, y, z) = (0.51, 0.65, 0.57). Along it, the static permittivity with the cell held is 5.7, and the stiffness against stretching is 102 GPa. A shear thickness vibration's k² is up to 4.7%, with the normal along (x, y, z) = (−0.11, 0.72, 0.69). Its motion is along (x, y, z) = (0.99, 0.17, −0.02), with an e of 0.23 C/m² in size and a stiffness at zero field of 20.6 GPa. The static permittivity along that normal is 5.9.", "In a film that its substrate holds in the plane, the transverse coefficient e₃₁,f, which is the charge on its faces for a stretch in the plane, is up to 0.33 C/m² in size, with the film's normal along (x, y, z) = (0.46, 0.65, 0.61). With that normal, e₃₁,f is +0.33 C/m² for a stretch along (x, y, z) = (0.89, −0.36, −0.29), against +0.20 for one across that. Of the +0.33, −0.37 comes from the electrons with the atoms held, and +0.70 from the atoms' shifts. The harvesting figure e₃₁,f²/ε is up to 2.1 GPa, with the normal along (x, y, z) = (0.46, 0.67, 0.58), where the film's relative permittivity is 5.8.", "In size, the largest longitudinal d is 5.9 pC/N, along (x, y, z) = (0.51, 0.64, 0.58). The largest voltage coefficient g of a plate with electrodes on its faces, which is d over the free crystal's permittivity, both along its normal, is 111 mV m/N, along (x, y, z) = (0.52, 0.66, 0.55). The largest shear coefficient of any cut is 14.4 pC/N in size, with the field along c, and the shear in the plane normal to the field. The crystal isn't polar, so an equal pressure on all sides gives no polarisation.", "The remaining notes are on the crystal's structure and ground state.", "The crystal lies 38 meV per atom above another structure of this formula, one built by analogy with a form of AgCoPO₄, in space group P-1."]}, "run_times": {"this_property": ["r²SCAN DFPT Γ-point phonons, permittivity and Born charges with their ground state (7 atoms, 5×5×5 k-mesh, further k-points of its own for the field's response): 13 s on 16 vCPUs (AMD EPYC).", "r²SCAN single point with Berry-phase polarisation, 5 runs (7 atoms, 5×5×5 k-mesh): 10 to 14 s each on 4 vCPUs (AMD EPYC), summing to 62 s.", "Together these used 7.6 vCPU-minutes."]}}